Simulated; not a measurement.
{"formula": "Fr2MnI4", "space_group": "P2_1/m", "property": "magnetic ground state among collinear orders", "method": {"name": "r²SCAN+U+rVV10 (U = 1.7 eV on Mn)", "program": "dft", "known_error": "On oxides and halides with a U in our tests, it told rightly whether a magnet has a net moment or is an antiferromagnet in 158 of 184, missed measured ordered moments by 0.3 μB on average, and gave an order to 10 of 11 that really have none."}, "notes": ["The moments are spins alone, and a site's is that within a sphere whose radius is about 0.4 of its atom's shortest bond.", "The values with spin–orbit coupling rest on a further run, with no atom moved and the spins started along c. All the others leave it out.", "Nearly all the compounds of Fr from which the hull is built are copies of like elements' compounds, so a missing competing phase is likelier than usual.", "In our tests on five chlorides and bromides, the gap in r²SCAN with a U was up to 1.5 eV too narrow.", "With spin–orbit coupling a gap in r²SCAN+U+rVV10 is usually too narrow, so it needn't be nearer the real one than the gap without."], "caution": "Some of these results are doubtful; see the notes after them.", "values": {"magnetic_order": "antiferromagnetic", "kind_of_order_is_decided_in_this_method": true, "net_moment_μB_per_formula_unit": 0.0, "site_moments_μB": {"Mn": [4.49, -4.49]}, "with_spin_orbit": {"sizes_of_spin_moments_μB": {"Mn": 4.49}}, "without_it_on_the_same_k_points": {"sizes_of_spin_moments_μB": {"Mn": 4.49}}, "list_of_orders": [{"order": "the ground state's order (spins opposed in half of the Mn–Mn pairs at 7.07 Å and half at 7.71 Å)", "energy_meV_per_magnetic_atom": -0.9}, {"order": "spins opposed in half of the Mn–Mn pairs at 7.07 Å and all at 7.71 Å", "energy_meV_per_magnetic_atom": -0.7}, {"order": "spins opposed in all of the Mn–Mn pairs at 7.07 Å and all at 7.71 Å", "energy_meV_per_magnetic_atom": -0.5}, {"order": "spins opposed in none of the Mn–Mn pairs at 7.07 Å and all at 7.71 Å", "energy_meV_per_magnetic_atom": -0.5}, {"order": "parallel spins", "energy_meV_per_magnetic_atom": 0}]}, "structure": {"cell": {"a": 7.786, "b": 8.241, "c": 11.128, "beta": 110.4}, "sites": [["Fr", "2e", 0.1731, 0.25, 0.3999], ["Fr", "2e", 0.3048, 0.25, 0.9692], ["Mn", "2e", 0.6754, 0.25, 0.7738], ["I", "2e", 0.8443, 0.25, 0.0356], ["I", "2e", 0.9103, 0.25, 0.6443], ["I", "4f", 0.4505, 0.5096, 0.7093]], "relaxed_in": "r²SCAN+U+rVV10 (U = 1.7 eV on Mn)", "starting_structure": "a guess, made by putting other elements into another crystal's structure, with its cell estimated from like compounds, by learned potentials and a fit to DFT's volumes"}, "ground_state": {"method": "r²SCAN+U+rVV10", "program": "dft", "energy_above_hull_meV_per_atom": 10}, "notes_on_the_results": {"notes": ["By their coarse meshes of k-points, the list's energies can be several meV off.", "Spins are opposed in half of the Mn–Mn pairs at 7.07 Å and in half at 7.71 Å. The spins form alternating (112) layers, 3.4 Å apart. With its spins parallel, the net moment is 5.00 μB per formula unit, which counts the spin outside the spheres too. The spins lie 7.1 Å or more apart and hardly couple, so they would be paramagnetic at all but the lowest temperatures.", "This is the lowest state found from 14 collinear starts. The list's distances and energies, per Mn, are from rougher runs with fewer k-points, on the structure relaxed from parallel spins. With the full k-points, and relaxed only where that promised a gain, this state lies 0.8 meV per Mn below parallel spins. Relaxing this order promised next to no gain, so its structure is the one to which the parallel start relaxed. The list leaves out further states, from −0.2 up.", "The ground state's band edges weren't searched for again with spin–orbit coupling, so its gap with that may be too wide."]}}